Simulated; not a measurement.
{"formula": "PdO2", "space_group": "R-3m", "property": "band gap under pressure", "method": {"name": "r²SCAN+rVV10, from cells of slightly less and more volume with the shape and atoms relaxed, at 0 K", "program": "dft", "known_error": "In our tests of r²SCAN on nine mostly stiff crystals without moments, the gap's dE/d ln V was on average 1.0 eV from the measured one and its dE/dP 7 meV per GPa, though a soft crystal's error per GPa can be many times that."}, "notes": ["Its molecules, chains or layers are only weakly bound to one another, so the modulus, and any slope per GPa, is rough.", "The remaining notes are on the crystal's structure and ground state.", "In our tests on compounds of Rh, Ir, Pd, Pt or Au with oxygen or a halogen, the gap in r²SCAN+rVV10 was typically 30 to 50% narrower than HSE06's, which may itself be too wide."], "caution": "Some of these results are doubtful; see the notes after them.", "structure": {"cell": {"a": 3.048, "c": 12.755}, "sites": [["Pd", "3a", 0, 0, 0], ["O", "6c", 0, 0, 0.2573]], "relaxed_in": "r²SCAN+rVV10", "starting_structure": "a calculated one from the Open Quantum Materials Database"}, "values": {"gap_slope_with_pressure_meV_per_GPa": -4.6, "gap_slope_with_log_volume_eV": 0.26, "least_direct_gap_slope_with_log_volume_eV": 0.67, "hydrostatic_bulk_modulus_GPa": 55.7}, "ground_state": {"method": "r²SCAN+rVV10", "program": "dft", "energy_above_hull_meV_per_atom": 34, "band_gap_eV": 1.33, "magnetic_order": "none"}, "notes_on_the_results": {"notes": ["With 2% less and more volume (steps of 0.02 in ln V), and the shape and atoms relaxed, the pressure changes by +1.26 and −0.97 GPa, which is a bulk modulus of 55.7 GPa. Each 1% of volume changes a by 0.05% and c by 0.89%.", "The r²SCAN+rVV10 gap changes by −4 meV when squeezed and by +6 meV when stretched, so dE/d ln V is 0.26 eV and dE/dP is −4.6 meV per GPa.", "The least direct gap changes by −12 meV when squeezed and by +15 meV when stretched, so its dE/d ln V is 0.67 eV and its dE/dP is −12.0 meV per GPa.", "A slope of under 1 eV in the volume is within the method's error, so even its sign is unsure.", "The remaining notes are on the crystal's structure and ground state.", "The crystal's relaxation began in space group C2/m with 3 atoms in the primitive cell, and ended within 0.03 Å of the higher symmetry of space group R-3m.", "The crystal lies 34 meV per atom above another structure of this formula, one built by analogy with a form of PtO₂, in space group Pnnm."]}, "run_times": {"this_property": ["r²SCAN+rVV10 relaxation in a fixed cell, 7 runs (3 atoms, 1,152 k-points): from 5 s (1 step) to 8 s (3 steps) on 16 vCPUs (Intel Xeon), summing to 46 s.", "r²SCAN+rVV10 single point with band energies, 3 runs (3 atoms, bands at 177 k-points): from 6 s to 7 s (both of those: 256 k-points) on 4 vCPUs (Intel Xeon), summing to 20 s.", "Together these used 14 vCPU-minutes."]}}